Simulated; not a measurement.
{"formula": "Zr3TiO", "space_group": "Pm-3m", "property": "optical response and colour of a metal", "method": {"name": "r²SCAN", "program": "dft", "known_error": "In our tests on 21 metals, its reflectance near 633 nm missed the measured one by 4 percentage points in the median, but by 19 to 28 in copper, TiN and AuAl₂, and in an earlier test by 38 in VN."}, "notes": ["The spectrum is that of independent particles, without local fields or spin–orbit coupling. The free electrons' damping isn't calculated, but taken as 0.1 eV. The transitions between bands are smeared by 0.1 eV, and their lifetimes, which would smooth peaks and dips, are left out.", "A reflectance is a flat surface's at normal incidence, and the colour is that of its mirror reflection in daylight. They and ε are means over polarisations. The film is free-standing and has that mean ε, and the sunlight is AM1.5G. The sphere is far smaller than the wavelength, and a value for a range is a mean over photon energy. The dip is the lowest clear local minimum from 390 to 750 nm, and its place is only rough.", "The lowest plasmon is taken as the first energy at which ε₁ rises through zero with an ε₂ under 2, or under 5 if that zero is sharp. The strongest peak of energy loss can lie far higher. Over 8 eV ε₁ often grazes zero, so the plasmon can be many eV wide, and another zero could have counted. Its energy hasn't been tested against measurement."], "structure": {"cell": {"a": 4.476}, "sites": [["Zr", "3c", 0, 0.5, 0.5], ["Ti", "1a", 0, 0, 0], ["O", "1b", 0.5, 0.5, 0.5]], "relaxed_in": "r²SCAN", "starting_structure": "a calculated one from the Alexandria database"}, "values": {"unscreened_plasma_energy_of_free_electrons_eV": 4.29, "lowest_plasmon_eV": 9.01, "interband_onset_eV": null, "reflectance_percent": {"450 nm": 60, "550 nm": 62, "633 nm": 60, "650 nm": 60}, "permittivity_at_633_nm": {"ε1": -0.67, "ε2": 30}, "dip_in_reflectance": {"wavelength_nm": 480, "reflectance_percent": 56}, "interband_ε2": {"0.5 eV": 32, "0.75 eV": 43, "1 eV": 26, "1.25 eV": 26, "1.5 eV": 30, "2 eV": 28, "3 eV": 13, "5 eV": 6.3}, "plasmonic_quality_−ε1/ε2_at_633_nm": 0.02, "colour_CIELAB": {"L*": 82, "a*": -1, "b*": 2, "C*": 2}, "sunlight_absorbed_by_an_opaque_piece_percent": 41, "daylight_through_a_10_nm_film_percent": 17, "absorption_of_a_small_sphere_in_water_um2_per_um3": {"400 to 700 nm": 14, "700 to 1350 nm": 4.5}, "mean_interband_ε2_from_800_to_2500_nm": 32}, "ground_state": {"method": "r²SCAN", "program": "dft", "energy_above_hull_meV_per_atom": 77, "magnetic_order": "none"}, "notes_on_the_results": {"notes": ["The mean ε₁ first rises through zero at 0.98 eV, but with an ε₂ of 28 that is too damped to count as a plasmon. The lowest zero that is sharp, or has little loss, is the plasmon at 9.01 eV.", "Up to 8 eV, the mean ε₂ of the transitions between bands has local peaks of 45 at 0.7 eV, 14 at 4.1 eV and 5.1 at 7.0 eV. It is already over 1 at 0.3 eV, the lowest energy that is looked at, so no onset is given. A clear window, in which it stays under 1 just above the plasmon, is looked for only where the plasmon lies under 5 eV.", "Between 0.5 and 5 eV, a small sphere of it in water absorbs with its most prominent peak at 3.52 eV, where its cross-section for each volume is 44 μm² per μm³ and ε is −2.4 + 8.4i. By 5 eV that cross-section has risen further, to 85. The sphere's plasmon needs ε₁ near −3.5 and a small ε₂."]}, "run_times": {"this_property": ["r²SCAN single point with independent-particle optics (5 atoms, 686 k-points, 47 empty bands): 1.9 min on 4 vCPUs (AMD EPYC)."]}}